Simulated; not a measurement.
{"formula": "Nb9O21(PO4)", "space_group": "I-4", "property": "point defect", "of": {"defect": "interstitial Nb"}, "method": {"name": "r²SCAN supercell at one k-point, searched from several starting structures in PBEsol, relaxed in VASP, given its energies by single points in our DFT code, corrected for its size, and set against HSE06's band edges", "program": "VASP 6.6.1 for the supercells' structures, with our DFT code for their energies, our DFT code for the band edges and the permittivity, our DFT code for the search for higher spins, and pydefect 0.10.1 for the correction", "known_error": "This sort of defect wasn't checked systematically, but donors' levels deeper than 0.1 eV were 0.4 eV from measured ones on average, and anion vacancies' 0.6 eV; formation energies were 0.5 eV off for Schottky and Frenkel pairs, nearly all in halides, and a like calculation of neutral oxygen vacancies was 0.8 eV off. All those tests but the oxygen vacancies' had VASP's energies for the supercells, and not our DFT code's. For those energies the cells weren't relaxed again in our DFT code, which would usually change the energies only slightly. A capture's relaxation and emission peak are more sensitive to that."}, "notes": ["The remaining notes are on the crystal's structure and ground state.", "The gap in r²SCAN is typically 20 to 30% too narrow, by our tests."], "caution": "Some of these results are doubtful; see the notes after them.", "structure": {"cell": {"a": 15.671, "c": 3.823}, "sites": [["Nb", "2a", 0, 0, 0], ["Nb", "8g", 0.1093, 0.2181, -0.0068], ["Nb", "8g", 0.1131, 0.6709, -0.0036], ["P", "2c", 0, 0.5, 0.25], ["O", "2b", 0, 0, 0.5], ["O", "8g", 0.0106, 0.7198, -0.0097], ["O", "8g", 0.0508, 0.4352, 0.469], ["O", "8g", 0.053, 0.116, -0.0023], ["O", "8g", 0.1128, 0.252, 0.4912], ["O", "8g", 0.1554, 0.3553, -0.0095], ["O", "8g", 0.1753, 0.7799, 0.0175]], "relaxed_in": "r²SCAN", "starting_structure": "a measured one from the Crystallography Open Database"}, "values": {"host_band_gap_eV": 3.69, "stable_charges": [5, 4, 3, 2], "further_charges_may_be_stable": true, "transition_levels": [{"charges": "+5/+4", "above_valence_band_eV": 3.05, "below_conduction_band_eV": 0.63, "kind": "electron localised at the defect"}, {"charges": "+4/+3", "above_valence_band_eV": null, "below_conduction_band_eV": null}, {"charges": "+3/+2", "above_valence_band_eV": null, "below_conduction_band_eV": null}], "formation_energy_with_fermi_level_at_valence_band_top_eV": {"+5": -14.5, "+4": -11.45, "+3": -7.92, "+2": null}, "formation_energy_with_fermi_level_in_mid_gap_eV": -5.29, "growth_for_these_energies": {"favours_the_defect": "most", "chemical_potentials_from_elements_at_0_K_eV": {"Nb": -1.72}, "in_equilibrium_with": ["solid Nb₁₂O₂₉ from the Materials Project", "solid NbP from the Materials Project"]}, "opposite_growth": {"chemical_potentials_from_elements_at_0_K_eV": {"Nb": -7.39}, "in_equilibrium_with": ["O₂ gas at 1000 K and 1 bar", "solid NbO(PO₄) from the Materials Project"], "adds_to_formation_energy_eV": 5.67}, "unpaired_electrons": {"+5": 0, "+4": 1, "+3": 2}, "capture_of_a_carrier": {"charge_before": 4, "captures": "hole", "zero_phonon_line_eV": 3.05, "relaxation_energy_eV": 0.97, "mean_phonon_energy_meV": 71, "huang_rhys_factor": 13.6, "classical_barrier_to_nonradiative_capture_eV": 1.12, "emission_peak_if_radiative_eV": 2.09, "emission_width_at_300_K_eV": 0.66}}, "ground_state": {"method": "r²SCAN", "program": "our DFT code", "energy_above_hull_meV_per_atom": 0, "magnetic_order": "none"}, "notes_on_the_results": {"notes": ["By its imaginary polar vibration the perfect crystal would distort at 0 K, and these numbers are for the undistorted form.", "Charges from +5 to +1 were calculated, in a supercell of 105 atoms whose images lie 11.5 Å apart. There, at one mean-value k-point, away from Γ, VASP relaxed eight defect structures with PBEsol, and then, with r²SCAN, the best at each charge that the defect held. A relaxation stops, often at its first step in the second functional, once it is predicted to gain under 4 meV more in the first or 8 meV in the second, and that gain is counted. One that runs out of steps may have up to 50 meV left. The size correction (after Kumagai and Oba) uses a static permittivity taken as 49 to over 200 by axis. In our DFT code's perturbation theory with r²SCAN a polar vibration is imaginary, at 150i cm⁻¹, so the crystal has no static permittivity of its own, and that vibration is taken as real and very soft.", "Aligned by the mean electrostatic potential, HSE06's valence-band top lies 0.72 eV below r²SCAN's, and its conduction-band bottom 0.31 eV above r²SCAN's, whose gap is 2.65 eV with the supercell's settings. Unless it is said below, a deep level stays put while those edges move, so its depth changes by that edge's shift.", "The formation energies and levels are from single points in our DFT code with r²SCAN, at the same k-point, on the structures that VASP relaxed: the perfect cell's and the defect's at charges of +5, +4 and +3, and also as the trapped electron distorts it. The elements' energies are our DFT code's too, as the chemical potentials are. The structures, the spins, the orbitals that decide which states count, the band masses and the relaxation that follows a capture are VASP's. So are r²SCAN's own gap and band edges above, and the energy by which the perfect crystal traps a carrier, which therefore compares only roughly with the energies here.", "At the level (+5/+4) the electron is localised on a single Nb (one with 7 O neighbours). Its energy is taken from the orbital that it fills, in the distorted cell with that orbital empty, since r²SCAN would spread it out, and moves with the conduction-band bottom from r²SCAN to HSE06. The level (+4/+3) isn't settled, since if the localised electron comes out too deep, it comes out too near the conduction band. The crossing (+5/+3) doesn't depend on that, and lies 3.29 eV above the valence-band top. The level (+3/+2) isn't given: a further electron may well be held like the one before it, but this method can't show how deeply. It isn't known whether the defect can turn negative.", "At a charge of +3, with two unpaired electrons and 64% of the atoms' spin on one Nb, it has 7 O at 2.15 to 2.33 Å. At a charge of +5, it has 7 O at 2.01 to 2.19 Å, and 4 O atoms have moved 0.8 to 1.0 Å towards it. At a charge of +4 the defect has the localised electron. 74% of its orbital is on one Nb. The Nb's 7 bonds to O, of 2.01 to 2.19 Å, lengthen by between 0.00 and 0.14 Å.", "From its element at 0 K, whatever else that would form, it costs 1.72 eV less.", "Where a closed shell's last filled and first empty orbitals lay close in energy and were at least partly localised, our DFT code relaxed it in r²SCAN both without spin and as a triplet. For the charge of +3, where they lay 0.40 eV apart, the triplet was then relaxed in VASP too, and there it lies 0.20 eV lower than the closed shell, and so takes its place. No state with opposed spins and no net moment was sought.", "At a charge of +4 the defect can capture a hole from the valence-band top, which frees 3.05 eV. The atoms then move, by 2.2 amu^½ Å in mass-weighted distance, and give 0.97 eV to phonons, so the emission peaks at 2.09 eV. Of that relaxation, 0.44 eV is the correction for the cell's size, mostly for the ions' polarisation beyond it. The motion and its forces are only those within the cell. By the forces that set off that motion, the phonons' mean energy is 71 meV, and so the Huang–Rhys factor is 14. That makes the band 0.62 eV wide at half its height in the cold, and 0.66 eV at 300 K. The two states' parabolas cross 1.1 eV up, which is the classical barrier to capture without light. Any error in HSE06's gap passes into these energies. Stiff modes rule the phonons' mean energy, so the Huang–Rhys factor is a lower bound. This isn't the light of a transition within Nb's own d or f shells, which wasn't calculated. The hole is taken from its band's edge, though by this method it first traps itself in this crystal, by 0.69 eV, which would lower the zero-phonon line by as much. In our tests in GaN, this method's emission peaks were 0.15 to 0.9 eV too low.", "Where Nb has a partly filled d or f shell, its levels are less sure, since r²SCAN misplaces such a shell. At a charge of +5 the correction for the cell's size is 0.7 eV. It takes the charge as a point, and hasn't been tested here at so high a charge, so what rests on that state is less sure than usual.", "Whether a charge more negative than +2 is stable isn't known, since that turns on an energy that this method can't give.", "These numbers aren't settled, and are only for information. With the Fermi level at the valence-band top, the formation energy came out at −4.25 eV or less at a charge of +2, −0.57 eV or less at +1 and 3.12 eV or less at 0. A bound isn't a run's energy, but that of the next charge with a weakly bound carrier added. Counted from the valence-band top, the runs put the level (+4/+3) at 3.53 eV.", "O₂ is taken as no richer than at 1000 K and 1 bar, and all else is at 0 K. With the Fermi level less than 2.90 eV above the valence-band top its energy is below zero, so it would form until it had pushed the Fermi level back.", "The charge +4 is stable by only 0.24 eV, which is within this method's error, so it may not be stable at all. Each charge's spin was chosen at a k-point that splits degenerate levels, and in PBEsol unless another came close there or a triplet was run as above, so a higher one may be the true one. Only its likeliest places were calculated, so a lower one may have been missed. Only the nearest neighbours are listed, so longer bonds may be left out. In such a compound of Nb, HSE06's gap may be too wide as well as too narrow, and the levels' depths err with it. The edges' error also passes into the formation energies of charged states, and of those with a shallow or localised carrier.", "Another form of this crystal is 1 meV per atom lower, so this one may be unstable to a distortion that this supercell can't hold."]}, "run_times": {"this_property": ["Our DFT code, r²SCAN single point (35 atoms, 24 k-points): 21 s on 4 vCPUs (AMD EPYC).", "Our DFT code, HSE06 single point with band energies (35 atoms, 24 k-points, bands at 4 k-points): 5.2 min on 16 vCPUs (AMD EPYC).", "Our DFT code, r²SCAN single point with band energies (35 atoms, 40 k-points, bands at 4 k-points): 15 s on 16 vCPUs (AMD EPYC).", "Our DFT code, r²SCAN DFPT Γ-point phonons, permittivity and Born charges with their ground state (35 atoms, 40 k-points, further k-points of its own for the field's response): 3.6 min on 16 vCPUs (AMD EPYC).", "pydefect, finite-size charge corrections, 22 runs: 2 to 8 s each on 4 vCPUs (AMD EPYC), summing to 91 s.", "Our DFT code, r²SCAN relaxation of a supercell's atoms, to compare its spins, 2 runs (106 atoms, 1 k-point): 4.5 min (7 steps) and 9.7 min (spin-polarised, 6 steps) on 4 vCPUs (Intel Xeon).", "Our DFT code, r²SCAN single point, 5 runs (1 k-point): from 45 s (106 atoms, charged cell) to 3.5 min (106 atoms, spin-polarised, charged cell) on 4 vCPUs (Intel Xeon), summing to 9.5 min.", "Our DFT code, r²SCAN single point with band energies (35 atoms, 40 k-points, bands at 13 k-points): 67 s on 4 vCPUs (Intel Xeon).", "Its runs, timed or not, include those on the perfect crystal, and any on an element, but not those behind its hull of competing phases."]}}